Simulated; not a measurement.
{"formula": "YTi2Ru3", "space_group": "P4/mmm", "property": "relaxed structure and formation energy", "method": {"name": "r²SCAN", "program": "dft", "known_error": "On alloys and other crystals with few anions or none in our tests, it missed measured formation enthalpies by 0.05 eV per atom and volumes by 1.5% on average. Its competing phases and elements may have used any of our builds. Put on one zero, their energies agreed within 0.13 meV per atom in nine of ten, but about one magnetic run in fifty ended in another state."}, "notes": ["A learned potential took the relaxation's first steps, and DFT finished it. No distortion of lower symmetry was looked for, except any that an order of spins or orbitals brings, so the crystal may be unstable against one.", "The hull is built from a list of measured and predicted phases of these elements, in the same method. Most of those were relaxed by a learned potential and then loosely by DFT, which in a few left the potential's cell as it was.", "In our tests the cohesive energies of 22 transition metals missed by 0.4 eV per atom on average, and a compound carries its elements' errors in proportion.", "The states at the Fermi level are averaged over about 0.1 eV.", "A label such as Ru1 counts that element's sites, in the structure's order.", "The formation energy is relative to hcp Y (ferromagnetic in r²SCAN, unlike the real metal; the moments lower that metal by about 40 meV per Y atom), ω-Ti (lower in r²SCAN than its usual form) and hcp Ru.", "Our list of phases has no other structure of this formula, so none was compared."], "structure": {"cell": {"a": 3.143, "c": 9.73}, "sites": [["Y", "1a", 0, 0, 0], ["Ti", "2g", 0, 0, 0.3416], ["Ru", "1d", 0.5, 0.5, 0.5], ["Ru", "2h", 0.5, 0.5, 0.1961]], "relaxed_in": "r²SCAN", "before_relaxation": {"source": "a guess, made by putting other elements into a known structure and scaling its cell", "space_group": "P4/mmm", "cell": {"a": 3.168, "c": 9.639}, "sites": [["Y", "1a", 0, 0, 0], ["Ti", "2g", 0, 0, 0.3364], ["Ru", "1d", 0.5, 0.5, 0.5], ["Ru", "2h", 0.5, 0.5, 0.1854]]}}, "values": {"formation_energy_eV_per_atom": -0.615, "energy_above_hull_meV_per_atom": 53, "cohesive_energy_eV_per_atom": 6.01, "band_gap_eV": 0.0, "states_at_fermi_level_per_eV_per_atom": 0.32, "unenhanced_sommerfeld_coefficient_mJ_per_K2_per_mol_of_atoms": 0.75, "density_g_per_cm3": 8.43, "volume_Å3_per_atom": 16.02, "magnetic_order": "none", "dimensions_of_bonding": 3, "is_polar": false, "nearest_neighbours_Å": {"Ti–Ru": 2.63, "Y–Ru": 2.93}, "neighbours": {"Y": "8 Ru at 2.93 Å, 4 Y at 3.14 Å and 2 Ti at 3.32 Å", "Ti": "8 Ru (4 at 2.63 and 4 at 2.70 Å), 5 Ti (1 at 3.08 and 4 at 3.14 Å) and 1 Y at 3.32 Å", "Ru1": "8 Ti at 2.70 Å and 6 Ru (2 at 2.96 and 4 at 3.14 Å)", "Ru2": "4 Ti at 2.63 Å, 4 Y at 2.93 Å and 5 Ru (1 at 2.96 and 4 at 3.14 Å)"}, "lowest_mixture_of_other_formulas": [{"formula": "TiRu", "space_group": "Pm-3m", "share_of_atoms": 0.667, "formation_energy_eV_per_atom": -0.839, "structure_is_from": "the Materials Project"}, {"formula": "Y3Ru2", "space_group": "I4/mmm", "share_of_atoms": 0.208, "formation_energy_eV_per_atom": -0.331, "structure_is_by_analogy": true}, {"formula": "YRu2", "space_group": "P6_3/mmc", "share_of_atoms": 0.125, "formation_energy_eV_per_atom": -0.314, "structure_is_from": "the Materials Project"}], "energy_above_that_mixture_meV_per_atom": 53}, "notes_on_the_results": {"notes": ["No lower state came from starting with parallel spins."]}, "run_times": {"relaxation_and_ground_state": ["The learned potential PET-MAD, first guess at the structure, which DFT may not use (6 atoms): 12 s on 4 vCPUs (AMD EPYC).", "r²SCAN single point, 5 runs (6 atoms): from 6 s (324 k-points, light settings) to 9 s (968 k-points) on 4 vCPUs (AMD EPYC), summing to 40 s.", "r²SCAN relaxation (6 atoms, 392 k-points, 6 steps): 12 s on 4 vCPUs (AMD EPYC).", "r²SCAN relaxation (6 atoms, 968 k-points, 5 steps): 8 s on 16 vCPUs (AMD EPYC).", "r²SCAN single point with band energies (6 atoms, 486 k-points, bands at 234 k-points): 15 s on 4 vCPUs (AMD EPYC).", "Together these used 7.4 vCPU-minutes."]}}